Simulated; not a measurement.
{"formula": "Np3As4", "space_group": "I-43d", "property": "Mössbauer parameters", "of": {"nucleus": "237Np"}, "method": {"name": "r²SCAN", "program": "dft", "known_error": "In our tests its isomer shifts missed 6 measured ones by 6 mm/s on average, of a range of 92."}, "notes": ["The parameters are for atoms at rest. They are calculated with harder PAW data than usual. Velocities are for the γ ray of 59.54 keV. The coupling is eQVzz, for the ground level's tabulated quadrupole moment Q of +3886 mb (Stone, IAEA, INDC(NDS)-0833, 2021).", "The isomer shift is against NpAl₂, from the density at the nucleus by a straight line that is fitted to the measured shifts of 6 sites. So few sites, of which only one is in a metal, make the known error itself unsure. The one of Np(VI) was missed by 16 mm/s when it was left out of the fit. We haven't compared this nucleus's calculated couplings with measured ones.", "Spin–orbit coupling is left out, which can move the gradients at and beside Np. In our tests it moved some heavy elements' by next to nothing, and Bi's in Bi₂Se₃ by over half.", "The gradients are those of the magnetic state, whose order, uneven filling of the orbitals or slight distortion can give a site a gradient or an asymmetry that the structure's symmetry forbids.", "The remaining notes are on the crystal's structure and ground state.", "A partly filled 5f shell has several states in r²SCAN, and a calculation can end in one that is up to 0.1 eV per atom above the lowest, with another gap and another ranking of the magnetic orders. In our tests, r²SCAN's volumes for metals with moments on uranium, plutonium or americium ran from 6% too small to 15% too large.", "The ground state's moments on neptunium are the spins alone, without the orbital moments that spin–orbit coupling brings. The real moments on neptunium, and their order, may be quite different, and in many such metals they vanish.", "DFT can miss strong correlation in the 5f bands of neptunium, so the real states at the Fermi level may be quite different.", "r²SCAN can give a metal moments that are too large, or that the real one lacks, and can choose the wrong order."], "caution": "The crystal's structure or ground state is in some doubt; see the notes after the results.", "structure": {"cell": {"a": 8.674}, "sites": [["Np", "12a", 0.375, 0, 0.25], ["As", "16c", 0.0778, 0.0778, 0.0778]], "relaxed_in": "r²SCAN", "starting_structure": "a calculated one from the Materials Project"}, "values": {"sites": {"Np": {"isomer_shift_mm_per_s": 11, "quadrupole_coupling_mm_per_s": null}}}, "ground_state": {"method": "r²SCAN", "program": "dft", "energy_above_hull_meV_per_atom": 33, "magnetic_order": "antiferromagnetic"}, "notes_on_the_results": {"notes": ["At Np the calculation gives a quadrupole coupling eQVzz of −8.57 to +5.35 mm/s, from Vzz = −4.38 to +2.74 and η = 0.33 to 0.81, with Vzz in 10²¹ V/m².", "No quadrupole coupling is given as a value, since the f shell may be partly filled, and this calculation can't be relied on for which of its orbitals are filled.", "No hyperfine field is given, since at Np it usually comes mostly from the 5f electrons' orbital moment, which needs spin–orbit coupling.", "The remaining notes are on the crystal's structure and ground state.", "In its magnetic order, a distortion strains the crystal by up to 0.8% and shifts atoms by up to 0.02 Å, which is averaged out in the structure that is given."]}, "run_times": {"this_property": ["r²SCAN single point with electric field gradients, 2 runs (14 atoms, spin-polarised, 800 eV cutoff): 32 min (256 k-points) and 3.1 h (576 k-points) on 16 vCPUs (AMD EPYC)."]}}